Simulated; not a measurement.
{"formula": "Ba8Pd2Pt", "space_group": "C2/m", "property": "orbital make-up of the electronic states", "method": {"name": "r²SCAN, with Löwdin's projections of the states", "program": "our DFT code", "known_error": "In our tests on 61 crystals, our DFT code and VASP agreed within 0.05 eV on a centre and 1 point on a share nine times in ten, but another choice of orbitals often changes a share by 10 to 60% of itself, and typically moves a centre by 0.1 eV, or by 0.3 for an early metal's d and 0.7 for a metal's p."}, "notes": ["Our DFT code projects the states on free atoms' orbitals, made orthogonal by Löwdin's method, and our own script averages over energy, so counts and shares are approximate.", "A shell's centre is the mean energy of the middle 80% of its filled states, over all its element's atoms, and its marks are the means around their 10% and 90% points. Its count includes its share of the bonds, so a formally empty shell has one too.", "Energies are from the Fermi level, and states are counted down to −12 eV, or −17 for Ba 5p. A shell may have gaps between its marks, so its centre is a mean and needn't be a level. Weight in a distant band can pull a mark far out, and the centre too.", "Densities of states are of both spins, and are converged to about 5%, except beside narrow peaks and in dips. Those at the Fermi level are averaged over about 0.1 eV, so beside a steep edge they take in its tail.", "The rest of the states lies in shells that aren't named, such as most elements' outer s, or in no orbital, as between the atoms. Most metals' empty p shells aren't projected on, so their neighbours' counts and shares take in part of that weight.", "The empty d shell of Ba is projected on for the shares, and not for the counts.", "The d shell of Ba is wide enough to take in part of the neighbours' states, so its weight at the Fermi level can be too high.", "These states are calculated without spin–orbit coupling, which would split Ba 5p and Pt 5d."], "values": {"filled_shells": {"Ba 5p": {"electrons_per_atom": 6.0, "centre_eV": -14.43, "lower_mark_eV": -14.8, "upper_mark_eV": -14.1}, "Pd 4d": {"electrons_per_atom": 9.7, "centre_eV": -2.75, "lower_mark_eV": -2.9, "upper_mark_eV": -2.6}, "Pt 5d": {"electrons_per_atom": 9.5, "centre_eV": -3.09, "lower_mark_eV": -3.2, "upper_mark_eV": -2.8}}, "states_at_the_fermi_level_per_eV_per_atom": 0.67, "mean_states_per_eV_per_atom_in_ranges_from_the_fermi_level": {"−1.5 to 0 eV": 0.61, "−0.3 to 0 eV": 0.62, "0 to 0.3 eV": 0.8, "0 to 1.5 eV": 1.41}, "shares_at_the_fermi_level_percent": {"Ba 5d": 78, "Pd 4d": 2, "Pt 5d": 1, "the rest": 20}, "states_at_the_fermi_level_per_eV_per_atom_of_its_element": {"Ba 5d": 0.72, "Pd 4d": 0.058, "Pt 5d": 0.041}}, "structure": {"cell": {"a": 13.992, "b": 9.958, "c": 7.792, "beta": 107.41}, "sites": [["Ba", "4i", 0.1391, 0, 0.7576], ["Ba", "4i", 0.4184, 0, 0.2468], ["Ba", "8j", 0.1417, 0.2083, 0.2606], ["Pd", "4i", 0.3052, 0, 0.5387], ["Pt", "2a", 0, 0, 0]], "relaxed_in": "r²SCAN", "starting_structure": "a calculated one from the Alexandria database"}, "ground_state": {"method": "r²SCAN", "program": "our DFT code", "energy_above_hull_meV_per_atom": 37, "magnetic_order": "none"}, "notes_on_the_results": {"notes": ["Within 1.5 eV of the Fermi level the density of states, per eV and atom and averaged over about 0.1 eV, is highest (1.92) at +0.95 eV. Unaveraged, it is under 0.002, as in a gap or a very light band, from about −1.63 to −1.38 eV."]}, "run_times": {"this_property": ["Our DFT code, r²SCAN single point with density of states, 2 runs (11 atoms, 5×5×5 k-mesh, 9×9×9 k-mesh for the density of states): 64 to 70 s each on 16 vCPUs (AMD EPYC).", "Of these, the runs added for the analysis of the shells (methods run: r²SCAN) used 17 vCPU-minutes.", "Of these, the runs added for the analysis of the Fermi level (methods run: r²SCAN) used 19 vCPU-minutes.", "A calculation may also rest on runs that weren't added for it."]}}